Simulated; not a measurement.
{"formula": "K2Ac2NpS6", "space_group": "C2/m", "property": "effective masses", "method": {"name": "r²SCAN+rVV10 without spin–orbit coupling or phonons, as the bare bands' conductivity masses, averaged over each edge's carriers at 300 K", "program": "The DFT code and BoltzTraP2 26.3.1"}, "notes": ["A carrier's mass is the harmonic mean over directions.", "The distance to the next band is the least at one k-point, among the states within 0.1 eV of the edge.", "A density-of-states mass is that of one band with both spins which would hold as many carriers.", "The moments are held in their order, which a real crystal may have lost at 300 K. Another order, even of nearly the same energy, can halve or double a heavy mass.", "Values are capped at 50 mₑ. A heavier mass is only rough, and the interpolation's noise can make it far too light.", "In reality an actinide's 5f bands are much changed by spin–orbit coupling and by correlation, which are left out, so the figures for any edge that is made of them are only a rough guide.", "Coordinates of k are in the reciprocal axes of the conventional cell.", "The remaining notes are on the crystal's structure and ground state.", "A partly filled 5f shell has several states in r²SCAN, and a calculation can end in one that is up to 0.1 eV per atom above the lowest, with another gap and another ranking of the magnetic orders.", "The ground state's moments on neptunium are the spins alone, without the orbital moments that spin–orbit coupling brings. The real moments on neptunium, and their order, may be quite different, or they may vanish.", "r²SCAN puts the filled 5f levels of neptunium too high and the empty ones too low, so the real gap may be much wider than r²SCAN's.", "With spin–orbit coupling a gap in r²SCAN+rVV10 is usually too narrow, so it needn't be nearer the real one than the gap without.", "r²SCAN+rVV10 can choose the wrong magnetic order, or give one to a crystal that really has none."], "caution": "Some of these results are doubtful; see the notes after them.", "values": {"electron_mass_mₑ": 8.7, "electron_masses_by_direction_mₑ": {"along b": 4.9, "at 2° from a": 7.6, "at 2° from the normal to the ab plane": "over 50"}, "electron_density_of_states_mass_mₑ": 8.8, "effective_density_of_conduction_states_at_300_K_per_cm3": 6.6e+20, "conduction_bottom_at": "zone-boundary point k = (0.5, 0.5, −0.5)", "distance_to_the_next_conduction_band_of_its_spin_eV": 0.0, "distance_to_the_conduction_bottom_of_the_other_spin_eV": 0.61, "hole_mass_mₑ": 5.6, "hole_masses_by_direction_mₑ": {"along b": 3.0, "at 2° from a": 5.7, "at 2° from the normal to the ab plane": 37}, "hole_density_of_states_mass_mₑ": 5.4, "effective_density_of_valence_states_at_300_K_per_cm3": 3.1e+20, "valence_top_at": "zone-boundary point k = (0, 1, 0.5)", "distance_to_the_next_valence_band_of_its_spin_eV": 0.01, "distance_to_the_valence_top_of_the_other_spin_eV": 0.62}, "structure": {"cell": {"a": 7.508, "b": 12.766, "c": 7.692, "beta": 108.73}, "sites": [["K", "4g", 0, 0.1699, 0], ["Ac", "4h", 0, 0.3353, 0.5], ["Np", "2c", 0, 0, 0.5], ["S", "4i", 0.2318, 0, 0.2943], ["S", "8j", 0.221, 0.1564, 0.7049]], "relaxed_in": "r²SCAN+rVV10", "starting_structure": "a calculated one from the Alexandria database"}, "ground_state": {"method": "r²SCAN+rVV10", "program": "dft", "energy_above_hull_meV_per_atom": 85, "magnetic_order": "ferromagnetic", "kind_of_order_is_decided_in_this_method": false}, "notes_on_the_results": {"notes": ["The conduction band comes within 0.02 eV of its bottom at the zone-boundary point k = (0, 1, 0.5) too.", "Electrons, whose edge lies at the zone-boundary point k = (0.5, 0.5, −0.5): 4.94 mₑ along b, 7.63 at 2° from a and 94 at 2° from the normal to the ab plane, with a harmonic mean of 8.72. Their band comes within 0.02 eV of that edge at the zone-boundary point k = (0, 1, 0.5), where the gap counts as direct. Their density-of-states mass, that of one band with both spins which would hold as many carriers as all their valleys do, is 8.84 mₑ. At the edge's own wavevector, the next band of its spin lies 0.08 eV higher. Among the states within 0.1 eV of the edge, that vertical distance falls to zero. The other spin's edge lies about 0.61 eV higher.", "The gap of these bands, 1.44 eV, is well under HSE06's, 2.80, so their edges may be other states than the real ones, or have other shapes.", "The remaining notes are on the crystal's structure and ground state.", "The magnetic order is undecided, since the lowest states are too close to rank with confidence. The spins lie 7.4 Å or more apart and hardly couple, so they would be paramagnetic at all but the lowest temperatures.", "The gap depends on the order: in r²SCAN+rVV10 and on the same k-points, another state, with opposed spins and no net moment, has a gap that is 0.12 eV wider."], "on_the_method": {"known_error": "We have no test on magnets or on bands as narrow as its electrons' and holes', whose masses depend strongly on the functional, and whose real carriers often hop as small polarons."}}, "run_times": {"this_property": ["r²SCAN+rVV10 single point with band energies, 5 runs (11 atoms, 150 k-points, spin-polarised): from 3.6 min (bands at 284 k-points) to 5.3 min (bands at 320 k-points) on 16 vCPUs (Intel Xeon), summing to 24 min.", "BoltzTraP2, band interpolation and Boltzmann transport (11 atoms, 7 bands, 417 irreducible k-points): 7 s on 4 vCPUs (AMD EPYC).", "Together these used 6.4 vCPU-hours."]}}